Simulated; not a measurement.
{"formula": "Ho4OsBr4", "space_group": "C2/c", "property": "band gap", "method": {"name": "HSE06, without phonons or spin–orbit coupling, but for the values that name the coupling", "program": "our DFT code", "known_error": "In our tests on 13 compounds of Ru, Rh or Os without moments, to which it gave under 2.3 eV, HSE06's gap was always wider than the measured one, by 0.35 eV on average."}, "notes": ["HSE06's band edges were sought on its k-mesh, at points where the ground state's bands lie at or near their edges, and where its own levels pointed to a narrower gap. So a place that symmetry doesn't fix is usually taken from those bands, and is only rough.", "Real 4f levels can lie within the gap, and absorb light below it.", "Coordinates of k are in the reciprocal axes of the conventional cell.", "The remaining notes are on the crystal's structure and ground state.", "Ho is calculated as trivalent, with its 4f electrons held in the core, so their moment and levels are left out. Its PAW file is pslibrary's, regenerated with an added f projector that was set by agreement with VASP.", "The ground state's values with spin–orbit coupling are our DFT code's without it, plus the changes that VASP finds in r²SCAN, since our DFT code can't add it with our PAW files that hold 4f electrons in the core."], "caution": "The crystal's structure or ground state is in some doubt; see the notes after the results.", "values": {"band_gap_eV": 1.29, "gap_type": "indirect, but nearly direct", "valence_top_at": "zone-boundary point k = (1, 0, 0)", "conduction_bottom_at": "near k = (0.44, 0, 0.01)", "least_direct_gap_eV": 1.31, "least_direct_gap_at": "near k = (0.55, 0, 0.01)", "band_gap_with_spin_orbit_eV": 1.14, "least_direct_gap_with_spin_orbit_eV": 1.17}, "structure": {"cell": {"a": 12.424, "b": 12.309, "c": 6.495, "beta": 90.92}, "sites": [["Ho", "8f", 0.0763, 0.1755, 0.4901], ["Ho", "8f", 0.1744, 0.0763, 0.0098], ["Os", "4e", 0, 0.9945, 0.25], ["Br", "8f", 0.1179, 0.3042, 0.0917], ["Br", "8f", 0.1935, 0.3884, 0.5937]], "relaxed_in": "r²SCAN+rVV10", "starting_structure": "a guess, made by putting other elements into another crystal's structure, and relaxing or resizing it with learned potentials"}, "ground_state": {"method": "r²SCAN+rVV10", "program": "our DFT code", "energy_above_hull_meV_per_atom": 0, "band_gap_eV": 0.89, "band_gap_with_spin_orbit_eV": 0.74, "magnetic_order_without_4f_moments": "none"}, "notes_on_the_results": {"notes": ["At their nearest, the two edges' k-points lie 0.28 Å⁻¹ apart.", "The gap with spin–orbit coupling is HSE06's, less the 0.15 eV that the coupling takes from the gap in VASP's r²SCAN on this structure. That is only an estimate, and may be too wide, since VASP's band edges weren't searched for. The least direct gap with it is estimated in the same way. The coupling can't be added in our DFT code, since our PAW files with 4f electrons in the core are only scalar-relativistic.", "The remaining notes are on the crystal's structure and ground state.", "The ground state's band edges weren't searched for again with spin–orbit coupling, so its gap with that may be too wide."]}, "run_times": {"this_property": ["Our DFT code, HSE06 single point with band energies (18 atoms, 36 k-points, bands at 7 k-points): 7.3 min on 32 vCPUs (Intel Xeon).", "Our DFT code, HSE06 single point (18 atoms, 36 k-points): 3.4 min on 32 vCPUs (Intel Xeon).", "Together these used 5.7 vCPU-hours."]}}